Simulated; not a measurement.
{"formula": "AuCr4S8", "space_group": "F-43m", "property": "magnetic moments under pressure", "method": {"name": "r²SCAN, from cells of slightly less and more volume with the shape and atoms relaxed, at 0 K", "program": "dft", "known_error": "In our tests of r²SCAN on three strongly magnetic metals, the net moment's fall with pressure was within 12% of the measured one in two of them, but three times too small in YFe₂, and in 29 crystals whose d ln m/d ln V was 1 or more, another meta-GGA found no magnetic order in half, and typically differed by a factor of two in the rest."}, "notes": ["The values leave out spin–orbit coupling.", "The remaining notes are on the crystal's structure and ground state.", "Without a U, r²SCAN can turn an insulating sulfide or selenide with moments into a metal, as r²SCAN did GaV₄S₈ in our tests, though most such metals had no gap in HSE06 either.", "r²SCAN can give a metal moments that are too large, or that the real one lacks, and can choose the wrong order."], "structure": {"cell": {"a": 9.9}, "sites": [["Au", "4a", 0, 0, 0], ["Cr", "16e", 0.3817, 0.3817, 0.3817], ["S", "16e", 0.1388, 0.1388, 0.1388], ["S", "16e", 0.6188, 0.6188, 0.6188]], "relaxed_in": "r²SCAN", "starting_structure": "a guess, made by putting other elements into a known structure and scaling its cell"}, "values": {"log_moment_slope_with_log_volume": 0.78, "hydrostatic_bulk_modulus_GPa": 66.1}, "ground_state": {"method": "r²SCAN", "program": "dft", "energy_above_hull_meV_per_atom": 90, "magnetic_order": "ferromagnetic"}, "notes_on_the_results": {"notes": ["With 2% less and more volume (steps of 0.02 in ln V), and the shape and atoms relaxed, in the same magnetic order, the pressure changes by +1.39 and −1.26 GPa, which is a bulk modulus of 66.1 GPa.", "The integral of the spin density's size, which is 1.05 μB per atom, changes by −1.55% when squeezed and by +1.59% when stretched, so d ln m/d ln V is 0.78. The net moment changes by +0.012 and −0.016 μB per formula unit."]}, "run_times": {"this_property": ["r²SCAN relaxation in a fixed cell, 3 runs (13 atoms, 7×7×7 k-mesh, spin-polarised): from 22 s (3 steps) to 31 s (4 steps) on 16 vCPUs (Intel Xeon), summing to 75 s."]}}